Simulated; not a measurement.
{"formula": "YCoOs", "space_group": "Imma", "property": "band gap", "method": {"name": "HSE06, without phonons or spin–orbit coupling", "program": "dft", "known_error": "In our tests HSE06 closed several narrow gaps, of up to 0.3 eV, and an optical one of 0.75 eV. A zero can also be false where the real crystal has a lower symmetry."}, "notes": ["The remaining notes are on the crystal's structure and ground state.", "r²SCAN can give a metal moments that are too large, or that the real one lacks, and can choose the wrong order."], "caution": "The crystal's structure or ground state is in some doubt; see the notes after the results.", "values": {"band_gap_eV": 0.0}, "structure": {"cell": {"a": 5.131, "b": 5.366, "c": 7.362}, "sites": [["Y", "4e", 0, 0.25, 0.62], ["Co", "4a", 0, 0, 0], ["Os", "4c", 0.25, 0.25, 0.25]], "relaxed_in": "r²SCAN", "starting_structure": "a calculated one, made by putting other elements into a structure from the Materials Project or the Crystallography Open Database and relaxing it with the learned potential PET-OMat"}, "ground_state": {"method": "r²SCAN", "program": "dft", "energy_above_hull_meV_per_atom": 0, "band_gap_eV": 0.0, "band_gap_with_spin_orbit_eV": 0.0, "magnetic_order": "antiferromagnetic"}, "notes_on_the_results": {"notes": ["The remaining notes are on the crystal's structure and ground state.", "Against the structure on which the magnetic orders were first compared, the lowest one's relaxation strains the crystal by up to 3.6%."]}, "run_times": {"this_property": ["HSE06 single point with band energies (6 atoms, 180 k-points, bands at 7 k-points, spin-polarised): 59 s on 16 vCPUs (Intel Xeon).", "HSE06 single point (6 atoms, 180 k-points, spin-polarised): 24 s on 16 vCPUs (Intel Xeon).", "Together these used 22 vCPU-minutes."]}}